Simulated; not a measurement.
{"formula": "Ba2HoTaO6", "space_group": "I4/m", "property": "dielectric response", "method": {"name": "r²SCAN perturbation theory, at 0 K", "program": "our DFT code", "known_error": "In our tests against measurements, in r²SCAN, electronic permittivities under 5, in transition metals' compounds, were typically 10% off (4 crystals), and static ones from 20 to 40 were 16% off (20, mostly measured at room temperature); in oxides with 4f in the core, three electronic ones were within 7%."}, "notes": ["The indices and the reflectance, at normal incidence, hold well below the gap and above the vibrations, and the polarisability is by Clausius and Mossotti's relation. A single permittivity is a mean over directions, and the single index and the reflectance follow from the mean electronic permittivity. The principal indices are listed lowest first, and the birefringence is their spread.", "Tensors have x along a and y in the plane of a and b, and a Born tensor is that of the atom at its site's listed position, with a row for each direction of the field. An element's sites are numbered in the structure's order.", "The listed frequencies are harmonic, at Γ and transverse, with each degenerate set given once. Stability away from Γ wasn't calculated.", "The values leave out spin–orbit coupling.", "The remaining notes are on the crystal's structure and ground state.", "Ho is calculated as trivalent, with its 4f electrons held in the core, so their moment and levels are left out. Its PAW file is pslibrary's, regenerated with an added f projector that was set by agreement with VASP.", "The gap in r²SCAN is usually too narrow, but the 4f levels that are left out, above all Pr's and Tb's, can really lie inside a wide gap, and make the real one narrower still.", "With spin–orbit coupling a gap in r²SCAN is usually too narrow, so it needn't be nearer the real one than the gap without.", "The ground state's values with spin–orbit coupling are our DFT code's without it, plus the changes that VASP finds in r²SCAN, since our DFT code can't add it with our PAW files that hold 4f electrons in the core."], "caution": "Some of these results are doubtful; see the notes after them.", "structure": {"cell": {"a": 5.954, "c": 8.454}, "sites": [["Ba", "4d", 0, 0.5, 0.25], ["Ho", "2a", 0, 0, 0], ["Ta", "2b", 0, 0, 0.5], ["O", "4e", 0, 0, 0.2638], ["O", "8h", 0.2423, 0.2856, 0]], "relaxed_in": "r²SCAN", "starting_structure": "a calculated one from the Materials Project"}, "values": {"static_permittivity": 36.3, "electronic_permittivity": 4.28, "ionic_permittivity": 32.1, "refractive_index": 2.07, "principal_refractive_indices": [2.066, 2.066, 2.073], "birefringence": 0.007, "reflectance_below_the_gap": 0.121, "electronic_polarisability_Å3_per_formula_unit": 18.7, "static_permittivity_tensor": [[36.9, 0, 0], [0, 36.9, 0], [0, 0, 35.1]], "electronic_permittivity_tensor": [[4.27, 0, 0], [0, 4.27, 0], [0, 0, 4.3]], "born_charges_e": [{"site": "Ba", "mean": 2.72, "tensor": [[2.7, -0.02, 0], [0.02, 2.7, 0], [0, 0, 2.77]]}, {"site": "Ho", "mean": 4.67, "tensor": [[4.66, 0.12, 0], [-0.12, 4.66, 0], [0, 0, 4.68]]}, {"site": "Ta", "mean": 6.62, "tensor": [[6.62, -0.01, 0], [0.01, 6.62, 0], [0, 0, 6.62]]}, {"site": "O1", "mean": -2.79, "tensor": [[-1.94, -0.01, 0], [0.01, -1.94, 0], [0, 0, -4.48]]}, {"site": "O2", "mean": -2.79, "tensor": [[-3.32, -1.27, 0], [-1.24, -3.08, 0], [0, 0, -1.97]]}], "infrared_active_frequencies_cm-1": [101, 106, 173, 176, 205, 245, 246, 527, 530], "permittivity_that_each_adds": [9.4, 3.86, 7.38, 4.0, 0.26, 1.87, 3.63, 1.11, 0.55], "other_optical_frequencies_cm-1": [24, 97, 101, 104, 211, 384, 386, 580, 580, 821], "highest_polar_longitudinal_frequency_cm-1": 690}, "measured": ["Measured on Ba(Ho0.5Ta0.5)O3 (alloy, Fm-3m): static permittivity 39.6 (ceramic, microwave frequency).", "Measured on BaHo0.5Ta0.5O3 (alloy, Fm-3m): static permittivity 34 (ceramic, microwave frequency)."], "ground_state": {"method": "r²SCAN", "program": "our DFT code", "energy_above_hull_meV_per_atom": 0, "magnetic_order_without_4f_moments": "none"}, "notes_on_the_results": {"notes": ["Of the 32.1 that the ions add to the mean permittivity, 9.40 comes from the vibration at 101 cm⁻¹ (kinetic energy 59% Ba, 20% O and 14% Ta), 7.38 from that at 173 cm⁻¹ (57% Ho and 38% O) and 4.00 from that at 176 cm⁻¹ (59% Ho and 37% O). The polar vibrations' mean frequency, weighted by what each adds and taken over inverse squares, is 136 cm⁻¹.", "The lowest optical vibration's kinetic energy is 99% O, and the highest one's 100% O.", "The lowest vibration at Γ, at 24 cm⁻¹, is too near zero to tell whether the crystal would distort.", "The structure's symmetry forbids piezoelectricity.", "The remaining notes are on the crystal's structure and ground state.", "The ground state's band edges weren't searched for again with spin–orbit coupling, so its gap with that may be too wide."]}, "run_times": {"this_property": ["Our DFT code, r²SCAN DFPT Γ-point phonons, permittivity and Born charges with their ground state (10 atoms, 4×4×4 k-mesh, 4×4×4 k-mesh for the field's response in a reduced basis, 288-point k-mesh for the sum of the electric susceptibility): 2.9 min on 16 vCPUs (AMD EPYC)."]}}